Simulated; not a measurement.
{"formula": "Ba3CaP2Br2", "space_group": "Cm", "property": "spin–orbit splittings at the band edges", "method": {"name": "r²SCAN with spin–orbit coupling", "program": "dft", "known_error": "In our tests on 11 semiconductors with no atom heavier than tellurium, r²SCAN's split-off energies were typically 5% under the measured ones (in Carrier and Wei, arXiv:cond-mat/0403409), while its gaps are usually too narrow, and its spin splittings have had only one test against measurement (Sakano et al., arXiv:1205.3005)."}, "notes": ["The bands, and so the gap, were made self-consistent with spin–orbit coupling, with no atom moved.", "Coordinates of k are in the reciprocal axes of the conventional cell.", "The remaining notes are on the crystal's structure and ground state.", "The gap in r²SCAN+rVV10 is typically 20 to 30% too narrow, by our tests."], "values": {"r²SCAN_gap_without_the_coupling_eV": 1.54, "r²SCAN_gap_with_the_coupling_eV": 1.52, "valence_top_at": "near k = (0.75, 0.44, −0.54)", "conduction_bottom_at": "zone-boundary point k = (1, 0, 0)", "valence_spin_splitting_meV": 10, "valence_spin_splitting_coefficient_α_eV_Å": 0.06, "conduction_spin_splitting_meV": 0, "conduction_spin_splitting_coefficient_α_eV_Å": "under 0.05"}, "structure": {"cell": {"a": 15.461, "b": 4.555, "c": 7.904, "beta": 99.78}, "sites": [["Ba", "2a", 0, 0, 0], ["Ba", "2a", 0.2255, 0, 0.7408], ["Ba", "2a", 0.508, 0, 0.4967], ["Ca", "2a", 0.7054, 0, 0.228], ["P", "2a", 0.1201, 0, 0.36], ["P", "2a", 0.6137, 0, 0.8771], ["Br", "2a", 0.3516, 0, 0.1348], ["Br", "2a", 0.8595, 0, 0.5953]], "relaxed_in": "r²SCAN+rVV10", "starting_structure": "a calculated one, made by putting other elements into a structure from the Materials Project or the Crystallography Open Database and relaxing it with the learned potential PET-OMat"}, "ground_state": {"method": "r²SCAN+rVV10", "program": "dft", "energy_above_hull_meV_per_atom": 26, "magnetic_order": "none"}, "notes_on_the_results": {"notes": ["Without the coupling, neither edge is a threefold level that lies clear of the other bands, so no split-off energy is given.", "Spins at the valence edge: the band's two branches lie 10 meV apart. The edge lies 0.128 Å⁻¹ from the zone-boundary point k = (0.5, 0.5, −0.5), where time reversal makes them meet, and 5.3 meV higher than the band there. Near that point they part by 2αk, with a linear coefficient α of 0.06 eV Å roughly along [1 −3 −2], under 0.05 roughly along [0 2 −1], and next to nothing at right angles to both. The spins mix Rashba's pattern with Dresselhaus's. Their component along any one axis makes up at most 90% of their squared length, with each direction of k weighted by its splitting squared. Rashba's pattern makes up 34% of the spins' squared length, with the same weights.", "Spins at the conduction edge: the band's two branches lie within 1 meV of each other. Near the zone-boundary point k = (1, 0, 0) they have no splitting that is linear in k, or one with a coefficient under 0.05 eV Å. The fit gives about 0.020, which is too small to be resolved here."]}, "run_times": {"this_property": ["r²SCAN single point, 2 runs (8 atoms): 9 s (36 k-points) and 17 s (128 k-points) on 4 vCPUs (Intel Xeon).", "r²SCAN single point with band energies, 2 runs (8 atoms, 36 k-points): 13 s (bands at 18 k-points) and 32 s (bands at 60 k-points) on 4 vCPUs (Intel Xeon).", "r²SCAN+SOC single point with band energies (8 atoms, 36 k-points, with a search for the band edges over many further k-points): 45 s on 16 vCPUs (Intel Xeon).", "Together these used 17 vCPU-minutes."]}}